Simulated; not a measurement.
{"formula": "YNi2Ir3", "space_group": "P6/mmm", "property": "Bader charges", "method": {"name": "r²SCAN, with Bader's analysis of the density", "program": "our DFT code", "known_error": "In our tests on over 100 crystals, our DFT code's and VASP's mean charges of an element differed by 0.01 e in the median, and by about 0.3 e at most, in perchlorates, where our DFT code's match a calculation with all the electrons."}, "notes": ["A Bader charge is not an oxidation state: in a salt it's usually smaller, and in an alloy it also counts how the atoms share the space.", "Our own script averages the atoms' charges, and gives any maximum of the density on a bond between two like atoms of a non-metal or metalloid to those atoms.", "Electrons between the atoms, as in an electride, count as an atom's unless the density has a maximum there.", "The values leave out spin–orbit coupling."], "structure": {"cell": {"a": 5.186, "c": 4.018}, "sites": [["Y", "1a", 0, 0, 0], ["Ni", "2c", "1/3", "2/3", 0], ["Ir", "3g", 0.5, 0, 0.5]], "relaxed_in": "r²SCAN", "starting_structure": "a calculated one, made by putting other elements into a structure from the Materials Project or the Crystallography Open Database and relaxing it with the learned potential PET-OMat"}, "values": {"mean_charges_e": {"Y": 1.88, "Ni": 0.02, "Ir": -0.64}, "mean_basin_volumes_Å3": {"Y": 14.3, "Ni": 11.5, "Ir": 18.8}}, "ground_state": {"method": "r²SCAN", "program": "our DFT code", "energy_above_hull_meV_per_atom": 11, "magnetic_order": "none"}, "run_times": {"this_property": ["Our DFT code, r²SCAN single point with Bader charges (6 atoms, 1,200 k-points): 17 s on 4 vCPUs (AMD EPYC)."]}}